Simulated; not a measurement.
{"formula": "SrWO4", "space_group": "I4_1/a", "property": "the electronic and static permittivities, Born charges and optical vibrations at Γ", "method": {"name": "the dielectric response, starting from the crystal as relaxed in PBE+U (U = 6.2 eV on W)", "program": "our DFT code", "run_in": "PBE+U", "as_run": ["Our DFT code calculated the response to a field and the vibrations at Γ by perturbation theory in PBE+U, for the relaxed crystal."], "by_quantity": ["birefringence: PBE+U, of the electrons alone, at long wavelengths; in size", "refractive index: PBE+U, of the electrons alone, at long wavelengths"], "in_general": "Perturbation theory gives the electronic permittivity and, except in most magnets, the Born charges. Where it can't take the ground state's functional, another stands in. Harmonic vibrations give the ions' part. Against measurements, r²SCAN's electronic permittivity was typically 5% off (HSE06's 2%), at worst 31% high or 66% low, and the top frequency 3%. Across 120 crystals, r²SCAN's static permittivity was typically 4% off below 20, and 21% above. Our DFT code gives the electrons' response and force constants. A repeat uses VASP. Our own scripts take slopes where runs give only forces or Berry phases, impose symmetry and sum rules, find the modes, and apply Gonze and Lee's formulas."}, "notes": ["Our DFT code calculated the response to a field and the vibrations at Γ by perturbation theory in PBE+U, for the relaxed crystal."], "structure": {"origin_choice": 2, "cell": {"a": 5.498, "c": 12.082}, "sites": [["Sr", "4a", 0, 0.25, 0.125], ["W", "4b", 0, 0.25, 0.625], ["O", "16f", 0.1393, 0.0146, 0.7071]], "relaxed_in": "PBE+U (U = 6.2 eV on W)", "starting_structure": "a calculated one from the Materials Project"}, "values": {"electronic_permittivity": 3.45, "static_permittivity": 9.7, "refractive_index": 1.859, "birefringence": 0.01, "lowest_optical_vibration_at_Γ_in_cm⁻¹": 74, "highest_vibration_at_Γ_without_the_longitudinal_shift_in_cm⁻¹": 897, "highest_vibration_at_Γ_with_the_longitudinal_shift_in_cm⁻¹": 897}, "notes_on_the_results": {"notes": ["Electronic permittivity ε∞, with the ions held: 3.44 in the plane of a and b and 3.48 along c, with a mean of 3.45. Well below the gap and above the vibrations, the mean gives a refractive index of 1.859, and the birefringence is 0.010, with the higher index for a field along c.", "Born charges in e, as means over directions: Sr +2.86, W +4.25, O −1.78 (principal values −3.14, −1.16 and −1.03).", "Static permittivity, with the ions free and the cell held: 10.2 in the plane of a and b and 8.72 along c, with a mean of 9.71. Of the 6.26 that the ions add to the mean, 3.23 comes from the vibration at 129 cm⁻¹ (kinetic energy 58% Sr, 31% O and 11% W), 0.79 from that at 126 cm⁻¹ (72% Sr and 25% W) and 0.63 from that at 241 cm⁻¹ (90% O). The polar vibrations' mean frequency, weighted by what each adds and taken over inverse squares, is 152 cm⁻¹.", "Optical vibrations at Γ, without the longitudinal shift, run from 74 to 897 cm⁻¹, and number 33. The lowest one's kinetic energy is 80% W and 15% O, and the highest one's 100% O. With the field that a long polar wave brings, the polar vibrations reach 870 cm⁻¹ at most, so the highest frequency is still the 897 of one that isn't polar."]}, "run_times": {"this_calculation": ["Our DFT code, PBE+U DFPT Γ-point phonons, permittivity and Born charges with their ground state (12 atoms, 75 k-points): 2.0 min on 16 vCPUs (Intel Xeon)."]}}